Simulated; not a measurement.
{"formula": "SrCa2N2", "space_group": "P-3m1", "property": "band gap", "method": {"name": "HSE06, without phonons or spin–orbit coupling, but for the values that name the coupling", "program": "dft", "known_error": "In our tests on 150 semiconductors to which it gave 1 to 4 eV, HSE06 missed the measured gap by 0.3 eV on average, and was up to about 1 eV too narrow in ionic ones."}, "values": {"band_gap_eV": 2.61, "gap_type": "indirect", "valence_top_at": "M", "conduction_bottom_at": "Γ", "least_direct_gap_eV": 2.93, "least_direct_gap_at": "M", "band_gap_with_spin_orbit_eV": 2.61}, "structure": {"cell": {"a": 3.973, "c": 6.75}, "sites": [["Sr", "1a", 0, 0, 0], ["Ca", "2d", "1/3", "2/3", 0.3515], ["N", "2d", "1/3", "2/3", 0.7442]], "relaxed_in": "r²SCAN", "starting_structure": "a calculated one from the Alexandria database"}, "ground_state": {"method": "r²SCAN", "program": "dft", "energy_above_hull_meV_per_atom": 37, "band_gap_eV": 2.12, "magnetic_order": "none"}, "notes_on_the_results": {"notes": ["Spin–orbit coupling doesn't change the gap in r²SCAN on this structure, and so is taken not to change HSE06's."]}, "run_times": {"this_property": ["HSE06 single point (5 atoms, 144 k-points): 6 s on 16 vCPUs (AMD EPYC).", "r²SCAN+SOC single point with band energies (5 atoms, 144 k-points, with a search for the band edges over many further k-points): 6 s on 16 vCPUs (AMD EPYC).", "Together these used 3.2 vCPU-minutes.", "Of these, the runs added for a study of the band edges with spin–orbit coupling (methods run: r²SCAN+SOC) used 96 vCPU-seconds.", "A calculation may also rest on runs that weren't added for it."]}}